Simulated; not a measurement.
{"formula": "Na2Rh2GeS6", "space_group": "C2/m", "property": "band gap", "method": {"name": "HSE06, without phonons or spin–orbit coupling, but for the values that name the coupling", "program": "dft", "known_error": "In our tests on 13 compounds of Ru, Rh or Os without moments, to which it gave under 2.3 eV, HSE06's gap was always wider than the measured one, by 0.35 eV on average."}, "notes": ["If this gap lies between the filled and the empty d levels of Rh, excitations within that shell can absorb light far below it.", "HSE06's band edges were sought on its k-mesh, at points where the ground state's bands lie at or near their edges, and where its own levels pointed to a narrower gap. So a place that symmetry doesn't fix is usually taken from those bands, and is only rough.", "Coordinates of k are in the reciprocal axes of the conventional cell."], "values": {"band_gap_eV": 2.63, "gap_type": "indirect", "valence_top_at": "near k = (0.57, 0, −0.64)", "conduction_bottom_at": "near k = (0.18, 0.52, 0.12)", "least_direct_gap_eV": 2.77, "least_direct_gap_at": "near k = (0.57, 0, −0.64)", "band_gap_with_spin_orbit_eV": 2.62}, "structure": {"cell": {"a": 6.101, "b": 10.642, "c": 6.874, "beta": 107.31}, "sites": [["Na", "4g", 0, 0.1659, 0], ["Rh", "4h", 0, 0.3326, 0.5], ["Ge", "2c", 0, 0, 0.5], ["S", "4i", 0.2722, 0, 0.3091], ["S", "8j", 0.233, 0.1702, 0.6912]], "relaxed_in": "r²SCAN", "starting_structure": "a calculated one from the Alexandria database"}, "ground_state": {"method": "r²SCAN", "program": "dft", "energy_above_hull_meV_per_atom": 0, "band_gap_eV": 1.89, "magnetic_order": "none"}, "notes_on_the_results": {"notes": ["The gap with spin–orbit coupling is HSE06's, less the 0.01 eV that the coupling takes from the gap in r²SCAN on this structure."]}, "run_times": {"this_property": ["HSE06 single point with band energies (11 atoms, 45 k-points, bands at 12 k-points): 14 s on 16 vCPUs (AMD EPYC).", "r²SCAN+SOC single point with band energies (11 atoms, 45 k-points, with a search for the band edges over many further k-points): 10 s on 16 vCPUs (AMD EPYC).", "Together these used 6.4 vCPU-minutes.", "Of these, the runs added for a study of the band edges with spin–orbit coupling (methods run: r²SCAN+SOC) used 2.7 vCPU-minutes.", "A calculation may also rest on runs that weren't added for it."]}}